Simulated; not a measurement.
{"formula": "V2W4Mo", "space_group": "P1", "property": "relaxed structure and formation energy", "method": {"name": "r²SCAN", "program": "our DFT code", "known_error": "On alloys and other crystals with few anions or none in our tests, it missed measured formation enthalpies by 0.05 eV per atom and volumes by 1.5% on average. Its competing phases and elements may have used any of our builds. Put on one zero, their energies agreed within 0.13 meV per atom in nine of ten, but about one magnetic run in fifty ended in another state."}, "notes": ["A learned potential took the relaxation's first steps, and DFT finished it. No distortion of lower symmetry was looked for, except any that an order of spins or orbitals brings, so the crystal may be unstable against one.", "The values with spin–orbit coupling rest on a further run, with no atom moved. All the others leave it out. In our tests on six compounds, our DFT code and VASP differed by 0.01 eV per atom on average in the coupling's effect on the formation energy.", "The hull is built from a list of measured and predicted phases of these elements, in the same method. Most of those were relaxed by a learned potential and then loosely by DFT, which in a few left the potential's cell as it was.", "In our tests the cohesive energies of 22 transition metals missed by 0.4 eV per atom on average, and a compound carries its elements' errors in proportion.", "The states at the Fermi level are averaged over about 0.1 eV.", "A label such as V1 counts that element's sites, in the structure's order.", "The formation energy is relative to bcc V, bcc W and bcc Mo.", "Our list of phases has no other structure of this formula, so none was compared."], "structure": {"cell": {"a": 5.166, "b": 6.775, "c": 6.79, "alpha": 99.13, "beta": 101.93, "gamma": 110.26}, "sites": [["V", "1a", 0, 0, 0], ["V", "1a", 0.0016, 0.5026, 0.4992], ["V", "1a", 0.2852, 0.857, 0.2831], ["V", "1a", 0.4273, 0.7871, 0.9281], ["W", "1a", 0.144, 0.4321, 0.1437], ["W", "1a", 0.1441, 0.9267, 0.6428], ["W", "1a", 0.2849, 0.3604, 0.786], ["W", "1a", 0.4272, 0.2846, 0.4267], ["W", "1a", 0.5682, 0.715, 0.5719], ["W", "1a", 0.5687, 0.2107, 0.0711], ["W", "1a", 0.7181, 0.6474, 0.2139], ["W", "1a", 0.8618, 0.5771, 0.8569], ["Mo", "1a", 0.7152, 0.1426, 0.7139], ["Mo", "1a", 0.8562, 0.0717, 0.3542]], "relaxed_in": "r²SCAN", "before_relaxation": {"source": "a calculated one from the Alexandria database", "space_group": "P1", "cell": {"a": 5.189, "b": 6.812, "c": 6.835, "alpha": 99.1, "beta": 102.11, "gamma": 110.13}, "sites": [["V", "1a", 0, 0, 0], ["V", "1a", 0.0015, 0.5028, 0.4991], ["V", "1a", 0.2854, 0.8576, 0.2829], ["V", "1a", 0.4281, 0.7877, 0.9284], ["W", "1a", 0.1438, 0.4321, 0.1437], ["W", "1a", 0.144, 0.9269, 0.6427], ["W", "1a", 0.2852, 0.3609, 0.7859], ["W", "1a", 0.4276, 0.2849, 0.4267], ["W", "1a", 0.5679, 0.7152, 0.5716], ["W", "1a", 0.5686, 0.2108, 0.0708], ["W", "1a", 0.7182, 0.6476, 0.2137], ["W", "1a", 0.8625, 0.5779, 0.8568], ["Mo", "1a", 0.7155, 0.1429, 0.7141], ["Mo", "1a", 0.8563, 0.072, 0.3542]]}}, "values": {"formation_energy_eV_per_atom": -0.089, "energy_above_hull_meV_per_atom": 14, "cohesive_energy_eV_per_atom": 6.78, "band_gap_eV": 0.0, "states_at_fermi_level_per_eV_per_atom": 0.45, "unenhanced_sommerfeld_coefficient_mJ_per_K2_per_mol_of_atoms": 1.05, "density_g_per_cm3": 14.68, "volume_Å3_per_atom": 15.08, "magnetic_order": "none", "formation_energy_with_spin_orbit_eV_per_atom": -0.076, "band_gap_with_spin_orbit_eV": 0.0, "states_at_fermi_level_with_spin_orbit_per_eV_per_atom": 0.45, "dimensions_of_bonding": 3, "is_polar": true, "nearest_neighbours_Å": {"V–W": 2.66, "W–Mo": 2.67, "W–W": 2.69}, "neighbours": {"V1": "9 W (4 at 2.66 to 2.71 and 5 at 3.08 to 3.12 Å), 2 Mo at 2.68 and 2.70 Å and 3 V (1 at 2.69, 1 at 2.70 and 1 at 3.10 Å)", "V2": "10 W (7 at 2.66 to 2.71 and 3 at 3.12 to 3.13 Å), 2 Mo at 2.71 and 3.13 Å and 2 V at 3.10 and 3.11 Å", "V3": "8 W (5 at 2.67 to 2.71 and 3 at 3.08 to 3.11 Å), 3 V (1 at 2.68, 1 at 2.69 and 1 at 3.10 Å) and 3 Mo (1 at 2.70, 1 at 3.12 and 1 at 3.13 Å)", "V4": "8 W (6 at 2.66 to 2.70 and 2 at 3.10 to 3.12 Å), 4 V (2 at 2.68 to 2.70 and 2 at 3.10 to 3.11 Å) and 2 Mo at 3.10 and 3.11 Å", "W1": "4 V (3 at 2.67 to 2.71 and 1 at 3.10 Å), 8 W (5 at 2.70 to 2.72 and 3 at 3.10 to 3.13 Å) and 2 Mo at 3.11 and 3.13 Å", "W2": "4 V at 2.66 to 2.71 Å, 3 Mo (1 at 2.70, 1 at 2.73 and 1 at 3.12 Å) and 7 W (2 at 2.72 to 2.73 and 5 at 3.07 to 3.12 Å)", "W3": "3 V (1 at 2.68, 1 at 2.69 and 1 at 3.12 Å), 3 Mo (1 at 2.69, 1 at 3.13 and 1 at 3.14 Å) and 8 W (5 at 2.70 to 2.73 and 3 at 3.10 to 3.12 Å)", "W4": "7 W (4 at 2.69 to 2.71 and 3 at 3.12 to 3.14 Å), 4 V (2 at 2.69 to 2.71 and 2 at 3.10 to 3.12 Å) and 3 Mo (1 at 2.69, 1 at 2.71 and 1 at 3.11 Å)", "W5": "5 V (3 at 2.67 to 2.70 and 2 at 3.12 to 3.13 Å), 2 Mo at 2.68 and 3.13 Å and 7 W (4 at 2.69 to 2.72 and 3 at 3.08 to 3.10 Å)", "W6": "5 V (2 at 2.66 to 2.68 and 3 at 3.08 to 3.13 Å), 2 Mo at 2.67 and 2.70 Å and 7 W (4 at 2.69 to 2.74 and 3 at 3.10 to 3.17 Å)", "W7 and W8": "1 Mo at 2.67 to 2.73 Å, 5 V (3 at 2.66 to 2.70 and 2 at 3.08 to 3.12 Å) and 8 W (4 at 2.69 to 2.74 and 4 at 3.07 to 3.17 Å)", "Mo1": "9 W (6 at 2.68 to 2.73 and 3 at 3.12 to 3.14 Å), 4 V (1 at 2.70, 1 at 3.11 and 2 at 3.13 Å) and 1 Mo at 2.71 Å", "Mo2": "8 W (4 at 2.67 to 2.73 and 4 at 3.11 to 3.13 Å), 5 V (3 at 2.68 to 2.71 and 2 at 3.10 to 3.12 Å) and 1 Mo at 2.71 Å"}, "lowest_mixture_of_other_formulas": [{"formula": "VW3", "space_group": "Fm-3m", "share_of_atoms": 0.571, "formation_energy_eV_per_atom": -0.092, "structure_is_from": "the Materials Project"}, {"formula": "VWMo", "space_group": "I4mm", "share_of_atoms": 0.429, "formation_energy_eV_per_atom": -0.117, "structure_is_from": "OQMD"}], "energy_above_that_mixture_meV_per_atom": 14}, "notes_on_the_results": {"notes": ["The relaxed crystal is itself among the listed phases, one from Alexandria.", "No lower state came from starting with parallel or opposed spins."]}, "run_times": {"relaxation_and_ground_state": ["The learned potential PET-OMat, first guess at the structure, which DFT may not use (14 atoms): 9 s on 4 vCPUs (Intel Xeon).", "Our DFT code, r²SCAN single point (14 atoms, 48 k-points, spin-polarised): 39 s on 4 vCPUs (AMD EPYC).", "Our DFT code, r²SCAN single point, 12 runs (14 atoms): from 9 s (175 k-points, light settings) to 46 s (480 k-points) on 16 vCPUs (AMD EPYC), summing to 5.8 min.", "Our DFT code, r²SCAN relaxation, 2 runs (14 atoms, 4 steps): 30 s (210 k-points) and 47 s (480 k-points) on 16 vCPUs (AMD EPYC).", "Our DFT code, r²SCAN single point with band energies (14 atoms, 240 k-points, bands at 554 k-points): 60 s on 16 vCPUs (AMD EPYC).", "Our DFT code, r²SCAN single point with density of states (14 atoms, 96 k-points, 768-point k-mesh for the density of states): 36 s on 16 vCPUs (AMD EPYC).", "Our DFT code, r²SCAN+SOC single point with density of states (14 atoms, 96 k-points, 768-point k-mesh for the density of states): 3.1 min on 16 vCPUs (AMD EPYC).", "Together these used 3.2 vCPU-hours."]}}